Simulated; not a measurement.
{"formula": "Zn3BeO4", "space_group": "I-42m", "property": "spin–orbit splittings at the band edges", "method": {"name": "r²SCAN with spin–orbit coupling", "program": "dft", "known_error": "In our tests on 11 semiconductors with no atom heavier than tellurium, r²SCAN's split-off energies were typically 5% under the measured ones (in Carrier and Wei, arXiv:cond-mat/0403409), while its gaps are usually too narrow, and its spin splittings have had only one test against measurement (Sakano et al., arXiv:1205.3005)."}, "notes": ["The bands, and so the gap, were made self-consistent with spin–orbit coupling, with no atom moved.", "The remaining notes are on the crystal's structure and ground state.", "The gap of an oxide of Zn, Cd, In or tetravalent Sn in r²SCAN is often half the real one."], "caution": "The crystal's structure or ground state is in some doubt; see the notes after the results.", "values": {"r²SCAN_gap_without_the_coupling_eV": 2.14, "r²SCAN_gap_with_the_coupling_eV": 2.12, "valence_top_at": "Γ", "conduction_bottom_at": "Γ", "valence_spin_splitting_meV": 0, "valence_spin_splitting_coefficient_α_eV_Å": "under 0.05", "conduction_spin_splitting_meV": 0, "conduction_spin_splitting_coefficient_α_eV_Å": "under 0.05"}, "structure": {"cell": {"a": 4.375, "c": 8.617}, "sites": [["Zn", "2a", 0, 0, 0], ["Zn", "4d", 0, 0.5, 0.25], ["Be", "2b", 0, 0, 0.5], ["O", "8i", 0.2196, 0.2196, 0.3884]], "relaxed_in": "r²SCAN", "starting_structure": "a calculated one from the Materials Project"}, "ground_state": {"method": "r²SCAN", "program": "dft", "energy_above_hull_meV_per_atom": 39, "magnetic_order": "none"}, "notes_on_the_results": {"notes": ["Without the coupling, the valence edge at Γ has three levels within 124 meV. With it, the second pair of levels there lies 19 meV lower than the first, and the third 135 meV lower. The closest fit to one threefold level has a split-off energy of 26 meV. That doesn't count as a value, since unrelated levels can fit so small an energy by chance.", "Without the coupling, the conduction edge isn't a threefold level that lies clear of the other bands, so it gets no split-off energy.", "Spins at the valence edge: the band's two branches lie within 1 meV of each other. Near Γ they have no splitting that is linear in k, or one with a coefficient under 0.05 eV Å.", "Spins at the conduction edge: the band's two branches lie within 1 meV of each other. Near Γ they have no splitting that is linear in k, or one with a coefficient under 0.05 eV Å.", "The remaining notes are on the crystal's structure and ground state.", "Another structure of this formula, one from Alexandria in space group Pmn2_1, lies 16 meV per atom below the crystal."]}, "run_times": {"this_property": ["r²SCAN+SOC single point with band energies (8 atoms, 128 k-points, with a search for the band edges over many further k-points): 8 s on 16 vCPUs (AMD EPYC)."]}}